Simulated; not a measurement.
{"formula": "GdYO2", "space_group": "P6_3/mmc", "property": "Mössbauer parameters", "of": {"nucleus": "155Gd"}, "method": {"name": "r²SCAN", "program": "dft", "known_error": "In our tests its isomer shifts missed 17 measured ones by 0.02 mm/s on average, of a range of 0.7."}, "notes": ["The parameters are for atoms at rest. Velocities are for the γ ray of 86.5 keV. The coupling is eQVzz, for the ground level's tabulated quadrupole moment Q of +1270 mb (Stone, IAEA, INDC(NDS)-0833, 2021).", "The isomer shift is against a source in SmPd₃, from the density at the nucleus by a straight line that is fitted to the measured shifts of 17 sites. Thirteen of those sites are in closely related silicides, and none is in an oxide. In our tests on three metals, Vzz was 0.4 to 1.6 times the measured one.", "Spin–orbit coupling is left out, which can move the gradients at and beside Gd. In our tests it moved some heavy elements' by next to nothing, and Bi's in Bi₂Se₃ by over half.", "The gradients are those of the magnetic state, whose order, uneven filling of the orbitals or slight distortion can give a site a gradient or an asymmetry that the structure's symmetry forbids.", "The remaining notes are on the crystal's structure and ground state.", "Without a U, r²SCAN can turn an insulating oxide or halide with moments into a metal.", "r²SCAN can choose the wrong magnetic order in a metal."], "structure": {"cell": {"a": 3.594, "c": 13.1}, "sites": [["Gd", "2c", "1/3", "2/3", 0.25], ["Y", "2a", 0, 0, 0], ["O", "4f", "1/3", "2/3", 0.0794]], "relaxed_in": "r²SCAN", "starting_structure": "a calculated one from the Materials Project"}, "values": {"sites": {"Gd": {"isomer_shift_mm_per_s": 0.06, "quadrupole_coupling_mm_per_s": -21.6, "Vzz_1e21_V_per_m2": -49.1, "asymmetry": 0.01, "Vzz_axis": "along c (towards a neighbouring O)"}}}, "ground_state": {"method": "r²SCAN", "program": "dft", "energy_above_hull_meV_per_atom": 98, "magnetic_order": "antiferromagnetic"}, "notes_on_the_results": {"notes": ["No hyperfine field is given, since in our tests at Eu and Gd its contact part was 3 to 8 times the whole measured field."]}, "run_times": {"this_property": ["r²SCAN single point with electric field gradients, 2 runs (16 atoms, spin-polarised): 2.6 min (320 k-points) and 3.4 min (648 k-points) on 16 vCPUs (AMD EPYC)."]}}